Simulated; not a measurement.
{"formula": "LaRh2Zn4", "space_group": "P4_2/mnm", "property": "phonon-limited electrical resistivity", "method": {"name": "Harmonic phonons and their coupling to the electrons by linear response in r²SCAN, without spin–orbit coupling, and then the Boltzmann equation, whose result our own script scales to the converged plasma energy", "program": "dft", "known_error": "In our tests it gave 0.35 to 1.6 times the measured resistivities of 37 compounds, and typically 0.85 times."}, "notes": ["The mesh of phonons stands for a supercell 14 Å wide. The electrons' smearing of 0.4 eV, with which the phonons were calculated, can hide a weak charge-density wave. For the sums over the Fermi surface, the phonons and their coupling were interpolated onto a much denser mesh.", "The resistivity that is given without an axis is the inverse of the conductivity's mean over directions, the mean free path is a mean too, and the plasma energy a root mean square.", "In our tests on 20 superconductors, λ in r²SCAN was typically 1.5 times the value inferred from experiment."], "caution": "Some of these results are doubtful; see the notes after them.", "values": {"resistivity_300K_microohm_cm": 20, "resistivity_by_axis_300K_microohm_cm": {"a": 24, "c": 16}, "resistivity_rise_300K_percent_per_K": 0.35, "resistivity_77K_microohm_cm": 4.1, "resistivity_of_8nm_wire_along_best_of_three_axes_300K_microohm_cm": 25, "current_weighted_mean_free_path_300K_nm": 8.0, "drude_lifetime_300K_fs": 11, "electronic_thermal_conductivity_by_wiedemann_franz_300K_W_per_m_K": 36, "plasma_energy_eV": 4.8, "plasma_energy_by_axis_eV": {"a": 4.3, "c": 5.6}, "root_mean_square_fermi_speed_1e6_m_per_s": 0.65, "states_of_both_spins_at_fermi_level_per_eV_per_atom": 0.34, "electron_phonon_coupling_lambda": 0.39, "transport_electron_phonon_coupling": 0.39, "phonon_energy_below_which_half_of_the_transport_coupling_lies_meV": 9.5, "phonon_energy_below_which_half_of_the_resistivity_at_77K_lies_meV": 8.8}, "structure": {"cell": {"a": 7.672, "c": 4.034}, "sites": [["La", "2a", 0, 0, 0], ["Rh", "4f", 0.2884, 0.2884, 0], ["Zn", "8i", 0.1468, 0.5929, 0]], "relaxed_in": "r²SCAN", "starting_structure": "a calculated one from the Alexandria database"}, "ground_state": {"method": "r²SCAN", "program": "dft", "energy_above_hull_meV_per_atom": 40, "magnetic_order": "none"}, "notes_on_the_results": {"notes": ["In μΩ cm, the resistivity is 1207 times the transport coupling, λ_tr, over the square of the plasma energy in eV, times 0.98 for how fully 300 K excites the phonons, and times 0.99 for the rest: the current favours the states that scatter least, and the bands change within kT of the Fermi level. The rise with temperature and the value at 77 K are by Ziman's formula, which at 77 K lay 10 to 80% above the full Boltzmann equation in our tests.", "The wire is a square one along c, the best of three directions at right angles, whose walls scatter every electron diffusely. Wires in other directions may differ: in our two tests on cubic metals, they gave up to 7% more in NiAl, and about twice as much in ReO₃.", "The mean free path isn't scaled to the converged plasma energy, and its convergence with the mesh for the Fermi surface wasn't checked. With an eighth of the points on the mesh for the Fermi surface, the resistivity comes out within 1%, and the wire's differs by 1%. The full mesh's density of states is within 3% of the converged one. The phonons' own mesh wasn't refined. At q = (0.5, 0, 0) and q = (0.5, 0, 0.5) in the reciprocal axes of the cell that is given, where a distortion would double the primitive cell, the phonons are merely interpolated, so an instability there could be missed."]}, "run_times": {"this_property": ["r²SCAN single point, 2 runs (14 atoms): 12 s (54 k-points) and 40 s (384 k-points) on 4 vCPUs (Intel Xeon).", "r²SCAN relaxation (14 atoms, 160 k-points, 2 steps): 3 s on 16 vCPUs (AMD EPYC).", "r²SCAN DFPT electron–phonon coupling with its ground state, Boltzmann resistivity and Eliashberg equations (14 atoms, 64 k-points, 8-point q-mesh, 1,728-point fine k- and q-mesh): 91 min on 60 vCPUs (Intel Xeon).", "Together these used 91 vCPU-hours."]}}